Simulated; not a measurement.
{"title": "H• breaking the Ge–Ge chain bond of (*Ge)(*GeH)GeH₂, on Ge(110), with one H on each top Ge atom (after 1 H₂)", "sort": "a radical's attack on a chain bond", "process": "chemical etching, by neutral molecules or atoms in a vacuum, with no ions, light or solvent", "equation": "(*Ge)(*GeH)GeH₂ + H(g) → (*Ge)GeH₃ + *GeH•", "notation": "A star marks an atom that is bound to the rest of the solid, a dot a dangling bond, and (g) one molecule or atom in the gas.", "surface": "Ge(110), with one H on each top Ge atom. The surface had already been through (*Ge)(*GeH)₂GeH + H₂(g) → (*Ge)(*GeH)GeH₂ + *GeH₂. Each earlier step gave the lowest such product that a search found, whatever its barrier.", "molecules": ["H, hydrogen atom"], "series": [{"series": "A radical breaks one of a surface atom's bonds (the etchant: H; the surface: Ge(110), with one H on each top Ge atom; the site: 1; the atom's end groups: H₂; the atom's bonds to the solid: 2; the atom that the radical attacks: the reacting one; the earlier steps: 1 × H₂; the kind of bond: one to the solid)", "what_changes": "the bond", "here": "to *GeH (a chain bond)"}, {"series": "A radical breaks one of a surface atom's bonds (the etchant: H; the atom's end groups: H₂; the atom's bonds to the solid: 2; the atom that the radical attacks: the reacting one; the earlier steps: 1 × H₂; the kind of bond: one to the solid)", "what_changes": "the surface and its site, and where an atom has unlike bonds the one that breaks", "here": "Ge(110), with one H on each top Ge atom; site 1; (*Ge)(*GeH)GeH₂; bond to *GeH (a chain bond)"}, {"series": "A radical breaks one of a surface atom's bonds (the etchant: H; the surface: Ge(110), with one H on each top Ge atom; the site: 1; the atom's end groups at first: H; the atom that the radical attacks: the reacting one; the kind of bond: one to the solid; the earlier steps' gas: H₂)", "what_changes": "the number of earlier steps on that atom, and where an atom has unlike bonds the one that breaks", "here": "1, (*Ge)(*GeH)GeH₂, bond to *GeH (a chain bond)"}], "method": {"slab": "The slab was cut from the bulk crystal, with 5 atomic layers and an H-capped back. The lowest layer and its H are held. For this record DFT relaxed all but the 24 held atoms of the slab's 86 (Ge₆₀H₂₆), in a periodic cell of 12.00 by 11.31 Å at 90° (1.36 nm²) that is 25 Å high.", "dft": "Plane-wave PAW DFT, with a cutoff of 510 eV (around which the plane waves fade out), a 2×2 mesh of k-points shifted from Γ by 0.5 and 0.5 of a step, Gaussian smearing of 0.01 eV and a dipole correction. Each gas is one molecule in a box, at the same cutoff. Structures were converged on r²SCAN+rVV10's own forces, to 0.03 eV/Å unless a doubt says otherwise, by our optimiser, in which a learned potential only chooses the next point. Each energy is then a single point with a search for lower electronic states, magnetic ones included. The values in HSE06-D3(BJ), rev-vdW-DF2 and RPBE are such single points on r²SCAN+rVV10's structures, and not those methods' own minima or saddles. RPBE has no dispersion term, so can put a state that dispersion binds, as it does a large adsorbed molecule, far too high.", "search": "Paths were searched with the potential PET-MAD (PET-MAD-S 1.6, learned from r²SCAN without spin), with D3(BJ) added. From 1 choice of reacting atoms it relaxed 80 poses with the bonds half made, tried to climb from 16 of them to saddles, and drove the bonds from 10 other starts, and found 10 paths, repeats included. The lowest paths, if any, were then tried in DFT. A lower path, or another reaction altogether, may exist. Any barrier between the gas and the path's start wasn't searched for in DFT. Beside those counts, a second search from 38 new starts, with another learned potential, offered DFT no further path. Paths that begin after some other reaction were refused. That was so for 2 of the first search's tries, so another reaction may come first. The lowest product was also sought by a second search, from new starts. Products with no other broken bond were also sought from every side of the bond. The searches for paths gave DFT none of this step. In a further try DFT led the etchant to the bond along 5 open lines, which PET-MAD had helped to choose. On a line, one of the etchant's atoms was held near points 0.2 Å apart while the rest relaxed roughly, and was then let go. Saddles were sought freely from the humps of any line that ended as asked. Of 5 starts, 1 gave the step's new bonds with no other change, and 4 took the etchant to another atom or bond. The path that is given came from that try.", "clusters": "A value “on a cluster” is the slab's in HSE06-D3(BJ), plus the named method's less HSE06-D3(BJ)'s on H13Ge5, which is cut from each structure around the reacting atoms, with H on its 8 cut bonds. A gas is its own cluster. Those runs are the DFT code's, all-electron and scalar-relativistic, with the functionals in x2c-TZVPPall with added diffuse functions, and with no counterpoise correction. CCSD(T) is on restricted Hartree–Fock orbitals, with a frozen core and frozen natural orbitals, in x2c-TZVPPall, and MP2 adds the step to x2c-QZVPPall with diffuse functions, without extrapolating. Whatever the cluster leaves out, such as most of a molecule's binding by dispersion, stays the hybrid's. As a test of the cut, the change from r²SCAN+rVV10 to HSE06-D3(BJ) in the reaction energy differs by 0.02 eV between cluster and slab, or 2% of that value.", "zero_point_terms": "They are harmonic, from the vibrations of 10 atoms at and around the reacting bonds, with all the others held.", "warnings": "The optimiser's points go through the program's interface for dynamics, which can warn of a trajectory's energy whenever the search jumps to an unrelated structure. A real change of electronic state at a given structure shows against its single point, and is then listed as a doubt."}, "known_errors": ["For five abstractions of H from silanes and germane by H or Br atoms in the gas, whose measured activation energies are 0.03 to 0.22 eV, r²SCAN+rVV10 and HSE06-D3(BJ) gave no barrier, and CCSD(T) on r²SCAN+rVV10's paths was 67% too low, so all missed our mark. The highest step of one atom's removal didn't predict the measured activation energies of eight whole etches of Si and SiO₂, and missed our mark. Three of those, all by halogens or their atoms, had a stage for which no path to a stable product was found, and the other five were off by 0.8 eV on average (about 80%).", "In a random 44 steps with a whole barrier, a harder search from another seed moved that by a mean 0.04 eV (3%), and lowered no highest saddle by over 0.05 eV, but in two it found only a barrier 0.3 or 0.5 eV (5 or 48%) higher. Of eight with a partial or stray path, it lowered one by 1.05 eV (75% of those barriers' mean). Of 11 with no barrier, it gave a saddle in one. ", "Energies are electronic ones, extrapolated to no smearing, with no zero-point, thermal or entropy terms and no spin–orbit coupling. They hold for this slab and coverage, and the slab's size wasn't varied for this case.", "A surface that earlier steps prepared may not be in its lowest form. ", "An earlier step can leave the site far uphill, by up to 4 eV on diamond and SiC and about 1 eV on H-ended (110) faces of Si and Ge. The next step can relieve that strain, which may then be half or more of its reaction energy."], "doubts": ["Semilocal DFT spreads an unpaired electron too widely, which usually lowers a radical's barriers, and can remove them."], "reacting_bonds": {"mechanism_searched": "The radical binds to the reacting Ge atom, and the bond parts. An attack on the bond's other atom is another step.", "site_and_mechanism": "directly", "bonds_to_form": ["Ge49–H87"], "bonds_to_break": ["Ge49–Ge55"]}, "outcome": "No barrier was found along this path. DFT followed it to the reacted state. It starts 0.09 eV below the reactants apart, with the gas's nearest atom 2.4 Å from one of the surface's. The etchant was led in along one line, and was let go 1.7 Å from the atom at which it was aimed. From any point to a later one the energy rose by no more than 0.01 eV. A free etchant may well be drawn to another atom first.", "values": [{"quantity": "barrier from the path's start to its end", "definition": "No saddle was found, in r²SCAN+rVV10. The other methods didn't test that.", "eV": {"r²SCAN+rVV10": 0.0}}, {"quantity": "reaction energy", "definition": "The energy of the path's end less that of the reactants apart. It's negative where the step releases energy. The product is the minimum in which this path ends, and may not be the lowest.", "eV": {"r²SCAN+rVV10": -0.96, "CCSD(T) on a cluster": -0.9, "HSE06-D3(BJ)": -0.9, "rev-vdW-DF2": -1.05, "RPBE": -0.77, "ωB97M-V on a cluster": -0.98}, "agreement": "The slab's 3 methods with dispersion agree on the sign, and span 0.15 eV, or 16% of r²SCAN+rVV10's value. RPBE, without dispersion, has the same sign as r²SCAN+rVV10.", "zero_point_term_to_add_eV": {"r²SCAN+rVV10": 0.17}}], "notes": ["A separate search over sites and conformers found no product of this equation alone that lies more than 0.05 eV below this path's."], "states": {"about": "All of these are r²SCAN+rVV10's, unless a key names another method. An atom's number is its place in the cell, and a bonded neighbour is any atom within about 1.3 times the sum of the covalent radii, which at a saddle can be a mere contact. Energies count from the surface before the step, with any arriving gas far away. Stiff vibrations are the harmonic ones above 1300 cm⁻¹, of the atoms around the reacting bonds alone. Bader's charges are left out where their basins were doubtful, and on a slab with covalent bonds between like atoms, where their signs can mislead. Löwdin's are on another scale, and are too positive by the electrons that their orbitals miss, as their mean shows. Atoms' moments are Hirshfeld's. A slab's gap and edges are those of the whole thin slab at its k-points, surface states and underside included, so they aren't the material's own. Those points omit Γ, so they can overstate even the slab's gap, and serve only to compare states. The dipole is the whole cell's, and is positive where its positive end is on top.", "in_order": [{"state": "the surface before the step", "is": "a minimum", "lengths_Å": {"Ge49–Ge55": 2.43}, "stiff_vibrations_per_cm": [2040, 2049, 2091, 2123], "bonded_neighbours_Å": {"Ge49": "H85 1.52, H73 1.53, Ge45 2.42, Ge55 2.43", "Ge55": "H79 1.54, Ge49 2.43, Ge53 2.43, Ge38 2.45"}, "loewdin_charges_e": {"Ge49": 0.16, "Ge55": 0.09, "mean of all atoms": 0.03}, "gap_eV": {"r²SCAN+rVV10": 2.1, "HSE06-D3(BJ)": 2.46}, "band_edges_from_the_vacuum_eV": {"r²SCAN+rVV10": {"highest_filled": -4.98, "lowest_empty": -2.88}, "HSE06-D3(BJ)": {"highest_filled": -5.14, "lowest_empty": -2.69}}, "dipole_e_Å": 0.0}, {"state": "the arriving gas", "is": "an atom of H", "bonded_neighbours_Å": {"H87": "none"}, "loewdin_charges_e": {"H87": 0.0, "mean of all atoms": 0.0}, "moments_muB": {"molecule": 1.0, "H87": 1.0}}, {"state": "the path's start", "is": "no minimum, but the outer end of the line along which the etchant was led", "energy_eV": -0.09, "lengths_Å": {"Ge49–H87": 3.25, "Ge49–Ge55": 2.43}}, {"state": "the path's end", "is": "a minimum", "energy_eV": -0.96, "lengths_Å": {"Ge49–H87": 1.53, "Ge49–Ge55": 3.6}, "stiff_vibrations_per_cm": [2003, 2043, 2082, 2131, 2149], "bonded_neighbours_Å": {"Ge49": "H85 1.52, H87 1.53, H73 1.53, Ge45 2.46", "Ge55": "H79 1.55, Ge38 2.41, Ge53 2.42", "H87": "Ge49 1.53"}, "loewdin_charges_e": {"Ge49": 0.28, "Ge55": 0.06, "H87": -0.06, "mean of all atoms": 0.03}, "moments_muB": {"cell": 1.0, "Ge55": 0.52}, "gap_eV": {"r²SCAN+rVV10": 0.99, "HSE06-D3(BJ)": 1.34}, "dipole_e_Å": -0.01}]}, "structures": {"about": "Positions in Å of the reacting groups and the atoms that hold them, with the vacuum along +z. The minima and saddles are r²SCAN+rVV10's. The slab is periodic in its plane, so two bonded atoms may be printed a cell apart.", "the path's start": "Ge38 4.04 4.22 13.24; Ge45 5.96 -0.07 13.20; Ge49 5.58 0.92 15.38; Ge53 2.00 1.45 15.18; Ge55 4.03 2.79 15.22; H73 4.72 -0.13 16.10; H79 4.06 3.67 16.48; H85 6.85 1.04 16.22; H87 6.11 -1.16 17.82", "the path's end": "Ge38 4.00 4.30 13.17; Ge45 5.99 -0.07 13.33; Ge49 6.14 0.19 15.76; Ge53 2.01 1.45 15.17; Ge55 3.92 2.95 15.16; H73 5.15 1.08 16.51; H79 3.84 3.85 16.42; H85 7.56 0.46 16.25; H87 5.84 -1.25 16.17"}, "run_times": ["search for the lowest product with the learned potential PET-MAD and D3(BJ), 2 runs (86 to 87 atoms): 160 to 202 s each on 16 vCPUs (AMD EPYC).", "r²SCAN+rVV10 relaxation, with the learned potential PET-MAD choosing the steps, 6 runs (84 to 87 atoms): 91 to 844 s each on 16 vCPUs (AMD EPYC 9755, Intel Xeon, Intel Xeon 6975P-C).", "r²SCAN+rVV10 single point, with a search for lower electronic states, 10 runs (84 to 87 atoms): 101 to 523 s each on 16 vCPUs (AMD EPYC, AMD EPYC 9755, Intel Xeon, Intel Xeon 6975P-C).", "r²SCAN+rVV10 relaxation of a molecule in the DFT code, with the learned potential PET-MAD choosing the steps, 2 runs (1 to 2 atoms): 10 to 36 s each on 8 vCPUs (AMD EPYC).", "r²SCAN+rVV10 single point of a molecule in the DFT code, with a search for lower electronic states, 2 runs (1 to 2 atoms): 17 to 39 s each on 8 vCPUs (AMD EPYC).", "relaxations with the learned potential PET-MAD and D3(BJ) (86 atoms): 105 s on 8 vCPUs (AMD EPYC).", "search for the step's paths with the learned potential PET-MAD and D3(BJ), 2 runs (87 atoms): 378 to 696 s each on 16 vCPUs (AMD EPYC, Intel Xeon).", "starts for a second search with the learned potential PET-MAD and D3(BJ), 2 runs (87 atoms): 119 to 199 s each on 8 vCPUs (AMD EPYC, Intel Xeon).", "searches for saddles and their ends with a learned potential, and not DFT, 2 runs (87 atoms): 9 to 128 s each on one shared H100.", "r²SCAN+rVV10 search for saddles and their ends in the DFT code, with the learned potential PET-MAD choosing the steps, 2 runs (87 atoms): 3,013 to 17,928 s each on 16 vCPUs (Intel Xeon 6975P-C, Intel Xeon Platinum 8488C).", "rev-vdW-DF2 single point of a molecule in the DFT code, with a search for lower electronic states (1 atoms): 11 s on 8 vCPUs (AMD EPYC).", "RPBE single point of a molecule in the DFT code, with a search for lower electronic states (1 atoms): 8 s on 8 vCPUs (AMD EPYC).", "HSE06-D3(BJ) single point of a molecule in the DFT code, with a search for lower electronic states (1 atoms): 8 s on 8 vCPUs (AMD EPYC).", "rev-vdW-DF2 single point, with a search for lower electronic states, 4 runs (86 to 87 atoms): 171 to 190 s each on 16 vCPUs (Intel Xeon, Intel Xeon 6975P-C).", "RPBE single point, with a search for lower electronic states, 4 runs (86 to 87 atoms): 210 to 254 s each on 16 vCPUs (AMD EPYC 9755, Intel Xeon, Intel Xeon 6975P-C, Intel Xeon Platinum 8488C).", "HSE06-D3(BJ) single point, with a search for lower electronic states, 4 runs (86 to 87 atoms): 20 to 29 s each on one H100.", "r²SCAN+rVV10 force constants by finite differences in the DFT code, 5 runs (86 to 87 atoms): 696 to 3,058 s each on 16 vCPUs (Intel Xeon 6975P-C).", "r²SCAN+rVV10 force constants by finite differences in the DFT code (1 atoms): 29 s on 8 vCPUs (AMD EPYC).", "search for open lines to the bond with the learned potential PET-MAD and D3(BJ) (87 atoms): 229 s on 16 vCPUs (Intel Xeon).", "r²SCAN+rVV10 search for a direct attack in the DFT code, with the learned potential PET-MAD choosing the steps, 5 runs (87 atoms): 835 to 2,400 s each on 16 vCPUs (AMD EPYC 9755, Intel Xeon 6975P-C).", "first guesses at the step's saddles with the learned potential PET-MAD and D3(BJ) (87 atoms): 166 s on 16 vCPUs (Intel Xeon).", "relaxations with a learned potential, and not DFT (87 atoms): 11 s on one shared H100.", "checks of the proposed structures with the learned potential PET-MAD and D3(BJ) (87 atoms): 16 s on 8 vCPUs (AMD EPYC).", "search for an intact product with the learned potential PET-MAD and D3(BJ) (87 atoms): 369 s on 16 vCPUs (AMD EPYC).", "single points of a molecule or a capped cluster in HSE06-D3(BJ), ωB97M-V, r²SCAN+rVV10, in a triple-zeta basis, in the DFT code, 3 runs (1 to 18 atoms): 4 to 36 s each on 8 vCPUs (AMD EPYC, AMD EPYC 9755).", "CCSD(T) of a molecule or a capped cluster in a triple-zeta basis, with MP2 in a quadruple-zeta one, in the DFT code, 2 runs (17 to 18 atoms): 89 to 398 s each on 16 vCPUs (Intel Xeon 6975P-C).", "CCSD(T) of a molecule or a capped cluster in a triple-zeta basis, with MP2 in a quadruple-zeta one, in the DFT code (1 atoms): 3 s on 8 vCPUs (AMD EPYC)."]}